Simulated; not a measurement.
{"formula": "InNbO4", "space_group": "C2/m", "property": "spin–orbit splittings at the band edges", "method": {"name": "r²SCAN with spin–orbit coupling", "program": "dft", "known_error": "In our tests on 11 semiconductors with no atom heavier than tellurium, r²SCAN's split-off energies were typically 5% under the measured ones (in Carrier and Wei, arXiv:cond-mat/0403409), while its gaps are usually too narrow, and its spin splittings have had only one test against measurement (Sakano et al., arXiv:1205.3005)."}, "notes": ["The bands, and so the gap, were made self-consistent with spin–orbit coupling, with no atom moved.", "The crystal has an inversion, which with time reversal keeps every level twofold, so no band's spins are split.", "Coordinates of k are in the reciprocal axes of the conventional cell.", "The remaining notes are on the crystal's structure and ground state.", "In a wide-gap oxide of Ti, V, Nb, Ta, Mo or W, the gap in r²SCAN is typically 0 to 15% below the measured edge of absorption, by our tests."], "caution": "The crystal's structure or ground state is in some doubt; see the notes after the results.", "values": {"r²SCAN_gap_without_the_coupling_eV": 3.99, "r²SCAN_gap_with_the_coupling_eV": 3.99, "valence_top_at": "near k = (0, 0.53, 0)", "conduction_bottom_at": "zone-boundary point k = (1, 0, 0)", "valence_spin_splitting_meV": 0, "valence_spin_splitting_coefficient_α_eV_Å": 0, "conduction_spin_splitting_meV": 0, "conduction_spin_splitting_coefficient_α_eV_Å": 0}, "structure": {"cell": {"a": 13.252, "b": 3.89, "c": 6.967, "beta": 107.35}, "sites": [["In", "4i", 0.1942, 0, 0.2986], ["Nb", "4i", 0.0985, 0, 0.7177], ["O", "4i", 0.0502, 0, 0.3695], ["O", "4i", 0.1312, 0, 0.9877], ["O", "4i", 0.2468, 0, 0.6472], ["O", "4i", 0.3731, 0, 0.3051]], "relaxed_in": "r²SCAN", "starting_structure": "a calculated one from the Open Quantum Materials Database"}, "ground_state": {"method": "r²SCAN", "program": "dft", "energy_above_hull_meV_per_atom": 45, "magnetic_order": "none"}, "notes_on_the_results": {"notes": ["Without the coupling, neither edge is a threefold level that lies clear of the other bands, so no split-off energy is given.", "The remaining notes are on the crystal's structure and ground state.", "The crystal lies 45 meV per atom above another structure of this formula, a measured one (COD 1524100) in space group P2/c."]}, "run_times": {"this_property": ["r²SCAN+SOC single point with band energies (12 atoms, 72 k-points, with a search for the band edges over many further k-points): 11 s on 16 vCPUs (AMD EPYC)."]}}